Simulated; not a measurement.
{"property": "binding of a point defect to a dislocation", "host": "BAs", "host_structure": "zinc-blende", "dislocation": "30° Shockley partial", "burgers_vector": "1/6⟨112⟩, 1.95 Å long", "line": "⟨110⟩", "glide_plane": "{111}", "core": "As core", "form": "glide set, with its core atoms paired along the line", "defect": "Mg in place of B", "series": ["Substitutes for B, and its vacancy, at the 30° Shockley partial (As core) in BAs, by defect", "Mg in place of B at the dislocations of BAs, by dislocation"], "definition": "The defect's energy in the perfect crystal less that at its best place found at the core, each over the same cell without it, so that a positive value means attraction. The defect is defined by the atoms added and removed, and may take any shape. The main value has the Fermi level at the middle of each method's own gap, and on each side the charge that HSE06 makes stable there, among those found. The cores' own bands keep their filling.", "cell": "A periodic cell of 576 atoms, 13.5 Å long along the line, has two straight dislocations of opposite sign, joined by a ribbon of intrinsic stacking fault. Each lies 16 Å from the nearest other, and the cell was strained to cancel its mean stress, except along the line. The two cores are chemically unlike, and can carry opposite charges, which shifts each one's electrostatic potential. One dislocation takes the defect.", "method": "Plane-wave PAW DFT in our DFT code, at 0 K, with no vibrations or spin–orbit coupling. Every run has a cutoff of 330 eV (the middle of its fade, and below the program's default for many elements), with our DFT code's larger frozen core for As, and Gaussian smearing of 0.01 eV. r²SCAN relaxed the structures, at its own lattice. The values in HSE06 and a dielectric-dependent r²SCAN hybrid (10.7% exact exchange, which is 1/ε∞ in r²SCAN) are single points on those. Each supercell's energy follows our DFT code's search for lower electronic states, magnetic ones included. The reference is a perfect supercell of 576 atoms with the same length along the line. Forces are under 0.02 eV/Å, at the k-point (¼, ¼, ¼). Charged cells have Kumagai and Oba's correction, with r²SCAN's static permittivity (a mean of 9.4), and the two cells are aligned by the potential at the atoms farthest from the cores. A charge counts only where our own test finds its carriers bound to the defect, and not spread through the cell or along a core. A carrier that only a hybrid's own relaxation would trap is missed.", "search": "At the core the learned potential PET-MAD made 68 relaxations, from unlike sites and from random leaps. At each charge of the main search another learned potential relaxed 48 starts. DFT relaxed 14 structures: the lowest of those and some sites picked for their strain or bonding, and at other charges its own lowest and some with a bond opened. The perfect crystal was searched likewise, with 4 in DFT.", "known_errors": "This kind of calculation missed its small check against measurements. In Si, r²SCAN binds neutral O 44% and neutral B 90% more strongly than measured, and neutral Au 53% more weakly, though measurements average over sites. A weaker check of sites, mostly against images of nitride alloys, passed with 9 of 10: in eight cases in GaN, AlN and diamond (four from one experiment) r²SCAN puts the solute on the observed side of the core, as its size alone would, and in GaN it picks the dislocation that gathers more Al, but not the one that gathers more Mg. Binding energies in other hosts, and the charge levels, are unchecked. In 15 repeats, a cell with 1.8 times the atoms changed r²SCAN's binding by 0.025 eV (3%) on average, and by up to 0.08 eV (20%) for a charged dopant in GaAs. In 5, a longer line changed it by 0.016 eV (1%) on average. In 29 random cases, two searches from different seeds, one twice as wide and neither with exchanges of atoms, gave main values within 0.05 eV in 25. For a vacancy and an interstitial in SiC they differed by 0.6 and 0.7 eV (19 and 66%). In 6 cases the energy at some charge differed by over 0.1 eV, so the other charges and the levels are less sure. On 67 bindings in 14 semiconductors, r²SCAN in VASP differed by 0.024 eV (2%) on average, and at most by 0.18 eV (43%), for Cu in InP. That leaves out five in which VASP ended in another spin state, and those in which it gave no value. In 58 tests of r²SCAN, PBEsol and RPBE on small cells, these settings gave forces within 0.5% of those at 600 eV with the default cores.", "doubts": ["A charged defect's binding here includes the electrostatic potential of a charged line, which depends on the distance to the other core, and in a real crystal on its screening.", "Some of these results are doubtful; see the notes after them."], "charge": {"at_the_core": -1, "in_the_perfect_crystal": -1}, "binding_energy_eV": {"r²SCAN": 1.61, "HSE06": 1.64, "dielectric-dependent r²SCAN hybrid": 1.64}, "agreement": "All find attraction. They span 0.03 eV, or 2% of their mean size.", "by_charge": {"+1": {"r²SCAN at the core": "leaves holes in a band", "r²SCAN in the perfect crystal": "leaves holes in a band"}, "0": {"r²SCAN at the core": "leaves holes in a band", "r²SCAN in the perfect crystal": "4 As at 2.35–2.36 Å, 1.0 μB"}, "−1": {"r²SCAN at the core": "4 As at 2.39–2.41 Å, 0.0 μB", "r²SCAN in the perfect crystal": "4 As at 2.35 Å, 0.0 μB", "binding_eV": {"r²SCAN": 1.61, "HSE06": 1.64}}}, "charge_levels": {"about": "Transitions between the charges that count, in eV above the perfect crystal's valence edge, so with no shallow, hydrogen-like ones. HSE06 has only the charges that r²SCAN makes stable, or nearly so, in or near its gap, at the core or in the crystal. The core's are given only within the window in which the clean core stays neutral, as judged by the clean array's bands and by opening a bond to trap two carriers.", "r²SCAN": {"crystal's_gap": 1.4, "in_the_perfect_crystal": {"0/−1": 0.08}, "window": [0.11, 0.7], "at_the_core": "none found", "binding_eV_with_the_Fermi_level_at_the_window's_ends": [1.61, 1.61]}, "HSE06": {"crystal's_gap": 1.84, "in_the_perfect_crystal": {"0/−1": 0.13}, "window": [0.12, 1.16], "at_the_core": "none found", "binding_eV_with_the_Fermi_level_at_the_window's_ends": [1.63, 1.64]}}, "by_place": {"about": "r²SCAN's binding at each unlike place that it relaxed, with the charge −1 there and in the perfect crystal.", "columns": ["x from the core's middle (Å)", "y", "the clean site's volume (% over the crystal's)", "nearest atoms", "binding (eV)"], "rows": [[0.3, 2.7, 6.0, "4 As at 2.39–2.41 Å", 1.61], [0.3, 2.7, 6.9, "4 As at 2.39–2.41 Å", 1.6], [1.6, 0.1, 6.2, "4 As at 2.35–2.41 Å", 1.24], [-6.9, -8.3, 0.0, "4 As at 2.35 Å", 0.01, "between the dislocations"], [0.9, -5.8, -3.1, "4 As at 2.32–2.35 Å", -0.51]]}, "structures_in_r²SCAN": {"about": "Of the main states. Atoms are given in Å from the guest, with z along the line, and at the core y normal to {111}. The crystal's nearest neighbours are 2.07 Å apart. A Löwdin charge depends on its basis, and suits only a comparison of the two places.", "clean_core": {"period_ang": 6.77, "in_6.77_ang_of_line": {"rings_of_3_4_5_or_7_atoms": {"5": 3}, "atoms_without_their_four_usual_neighbours": {"As bonded to 1 As and 3 B": 2}}, "shortest_and_longest_bonds_ang": {"B–As": [2.01, 2.19], "As–As": [2.6, 2.6]}, "least_and_greatest_bond_angle_deg": [93, 125]}, "at_the_core": {"ang_from_the_core's_middle": 2.7, "side": "away from the extra half-plane (stretched)", "clean_site's_Voronoi_volume_percent_over_the_crystal's": 6.0, "clean_site's_neighbours": {"As": 4}, "electron's_potential_energy_at_the_clean_site_over_the_far_atoms'_eV": -0.57, "nearest_atoms": "4 As at 2.39–2.41 Å", "ang_off_its_site": 0.26, "host_atoms_that_moved_over_0.3_bonds": 0, "Lowdin_charge_e": 1.44, "moment_added_to_the_cell_muB": 0.0, "charge_correction_eV": 0.09, "atoms": ["Mg 0.00 0.00 0.00", "As 1.27 -0.66 -1.91", "As -2.20 -0.69 -0.66", "As 1.42 -0.75 1.79", "As 0.14 2.39 -0.29", "B -2.95 0.11 1.12", "B 0.20 0.01 3.22", "B 1.38 -2.69 -1.47", "B -0.86 2.94 1.39", "As -1.87 -0.61 2.80", "B 0.15 0.03 -3.61", "B 2.14 2.93 -0.17", "As -0.42 -3.52 -0.79", "B 3.20 0.09 -1.76", "B -2.29 -2.73 -0.87", "B -0.87 2.94 -2.03", "B 3.27 0.09 1.71", "B 1.53 -2.76 1.97"]}, "in_the_perfect_crystal": {"nearest_atoms": "4 As at 2.35 Å", "ang_off_its_site": 0.01, "host_atoms_that_moved_over_0.3_bonds": 0, "Lowdin_charge_e": 1.44, "moment_added_to_the_cell_muB": 0.0, "charge_correction_eV": 0.09, "atoms": ["Mg 0.00 0.00 0.00", "As 1.12 -0.79 1.90", "As 1.12 -0.79 -1.90", "As -2.21 -0.79 0.00", "As 0.01 2.35 0.00", "B 0.03 -0.02 3.44", "B 0.03 -0.02 -3.44", "B -3.00 -0.02 1.72", "B -3.00 -0.02 -1.72", "B -0.98 2.83 1.72", "B -0.98 2.83 -1.72", "B -2.00 -2.82 0.00", "B 1.99 2.83 0.00", "B 1.02 -2.83 -1.74", "B 3.00 -0.02 -1.74", "B 1.02 -2.83 1.74", "B 3.00 -0.02 1.74"]}}, "notes_on_the_results": {"doubts": ["In r²SCAN the clean cell would itself take up charge at that Fermi level, so the neutral line isn't the true reference there."]}, "run_times": ["r²SCAN relaxation of the host alone in the dipole's cell, with a search for lower electronic states, in our DFT code (576 atoms): 33 s on one H100.", "a search of a defect's sites and shapes, with the learned potential PET-MAD, 2 runs (576 atoms): 280 to 300 s each on 16 vCPUs (AMD EPYC).", "r²SCAN relaxation of the defect in the dipole's cell, with a search for lower electronic states, in our DFT code, 14 runs (576 atoms): 21 to 36 s each on one H100.", "relaxations with a learned potential, and not DFT, 6 runs (576 atoms): 8 to 12 s each on one shared H100.", "HSE06 single point of the defect in the dipole's cell, with a search for lower electronic states, in our DFT code (576 atoms): 38 s on one H100.", "HSE06 single point of the host alone in the dipole's cell, with a search for lower electronic states, in our DFT code (576 atoms): 39 s on one H100.", "r²SCAN relaxation of carriers that the clean core traps, in the dipole's cell, with a search for lower electronic states, in our DFT code, 2 runs (576 atoms): 25 to 28 s each on one H100.", "HSE06 single point of carriers that the clean core traps, in the dipole's cell, with a search for lower electronic states, in our DFT code (576 atoms): 38 s on one H100.", "dielectric-dependent r²SCAN hybrid single point of the defect in the dipole's cell, with a search for lower electronic states, in our DFT code (576 atoms): 45 s on one H100.", "dielectric-dependent r²SCAN hybrid single point of the host alone in the dipole's cell, with a search for lower electronic states, in our DFT code (576 atoms): 48 s on one H100.", "r²SCAN relaxation of the host alone in the perfect supercell, with a search for lower electronic states, in our DFT code (576 atoms): 20 s on one H100.", "r²SCAN relaxation of the defect in the perfect supercell, with a search for lower electronic states, in our DFT code, 4 runs (576 atoms): 20 to 32 s each on one H100.", "HSE06 single point of the defect in the perfect supercell, with a search for lower electronic states, in our DFT code, 2 runs (576 atoms): 38 to 51 s each on one H100.", "HSE06 single point of the host alone in the perfect supercell, with a search for lower electronic states, in our DFT code (576 atoms): 38 s on one H100.", "dielectric-dependent r²SCAN hybrid single point of the defect in the perfect supercell, with a search for lower electronic states, in our DFT code (576 atoms): 47 s on one H100.", "dielectric-dependent r²SCAN hybrid single point of the host alone in the perfect supercell, with a search for lower electronic states, in our DFT code (576 atoms): 47 s on one H100."]}